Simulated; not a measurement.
{"material": "perovskite SrZrO₃, as a (001) film at −3% biaxial strain", "wanted": "its permittivity, soft modes and gap, as a capacitor's dielectric", "series": ["perovskite SrMO₃, as a (001) film at −3% biaxial strain: M changes", "perovskite SrZrO₃, as a (001) film under biaxial strain: the strain changes", "perovskite AZrO₃, as a (001) film at −3% biaxial strain: A changes"], "method": "Plane-wave PAW DFT in VASP 6.6.1 (a patched build, r10 and r13), at 0 K and without spin, in a neutral periodic cell, Sr₄Zr₄O₁₂. It has a cutoff of 600 eV, mostly the GW potentials, a correction for Pulay stress, and 16 k-points, moved a quarter of a step off Γ. The learned potential PET-MAD searched for distortions from 34 shaken starts, in 2 orientations, and PBEsol relaxed its lowest 3 minima and went on from the lowest. Each functional relaxed the atoms and the lattice itself, and went on downhill wherever a vibration at Γ was unstable, alone or with a strain, whose stiffness was taken from the learned potential. So only distortions with this cell's period were tried. The film is a bulk cell with no surfaces, which can stretch and shear out of its plane. Its strain is counted from the stress-free cell's lattice in the same functional, made cubic at its own volume, and is positive in tension. Force constants are by central differences: along all 57 directions in PBEsol, and along the soft and polar ones (13 in r²SCAN+rVV10 and 12 in the LDA) in the others, with PBEsol's between the rest. Optical permittivities and Born charges are by perturbation theory, which VASP doesn't have for meta-GGAs. So each permittivity that is labelled r²SCAN+rVV10 has that functional's structure and forces, but PBEsol's optical part and Born charges on that structure. For fields of 1 MV/cm, the atoms are relaxed at fixed strain under the field's forces on their zero-field Born charges, with the symmetry that the field leaves. Gaps are on a finer mesh through Γ. A hybrid's is for the r²SCAN+rVV10 structure, as PBEsol's gap there plus the hybrid's change from it on a coarse mesh. The dielectric-dependent hybrid is PBE0 with its share of exact exchange set to 1 over PBEsol's mean optical permittivity there. In PBEsol and the LDA the force constants and the relaxations in a field have a real-space grid twice as fine as the structure's, since the force on Zr is sensitive to it.", "definitions": "Permittivities are relative and at fixed strain, for one domain with classical ions at 0 K, and have no part from moving walls, hopping defects or carriers. a, b and c are the conventional axes of the ideal perovskite structure, as this cell deforms them. Where it shears them, values along a, b and c are along the three perpendicular directions that lie nearest to them. A mean is a third of the trace. A numerical range is for every force constant being 0.1 eV/Å² stiffer or softer, and a permittivity is given as over a value where a direction that carries a dipole is too flat to resolve. The permittivity between two fields is the change in electric displacement over the change in field, each applied to the relaxed cell. An axis's soft mode is the lowest transverse vibration that gives at least a tenth of the ions' permittivity along it, or else the one that gives most. Where several give about a tenth, a slight change in the forces can change which that is. Even with no strain, a film's plane can split equal vibrations, and so their share. A negative frequency is an imaginary one. A polar distortion is one that allows a polarisation which the ions on their ideal sites wouldn't, and may be only a dopant's off-centring. Shifts are from the nearest ideal sites, less the anions' mean shift. Their polarisation has no part from the electrons, and includes that of the atoms that move around a dopant or vacancy, which isn't ferroelectricity. Space groups hold within 0.012 Å, and coordinations are Hoppe's effective ones. A cell's framework is the bonds of the cations on Zr's sites, up to 1.3 times each one's mean length. The cell counts as its phase while it keeps most of the ideal framework's bonds, gains few others, and keeps roughly its shape, so it may be tilted, distorted, or rebuilt around a dopant.", "known_errors": ["Against measurements, where the first method is judged by marks that were set beforehand. In these checks alone, a cell with any polar distortion counts as having a 1/ε of 0, since none of the measured crystals is ferroelectric.", "1/ε of zirconates, hafnates, scandates and like perovskites at room temperature, in r²SCAN+rVV10, PBEsol and the LDA: 22 values are off by a mean 10%, 13% and 11%, or with signs −2.5%, −8% and −2.3% (mark 20%). That passes.", "1/ε between undoped oxides or their axes, in r²SCAN+rVV10, PBEsol and the LDA: 20 changes are off by 23%, 24% and 26% of their mean size (mark 50%); the sign is right in 20, 20 and 20 of 20 (mark 80%). That passes. Scored again afterwards, with each polar cell's own permittivity: 20 changes are off by 24%, 26% and 26% of their mean size; the sign is right in 20, 19 and 20 of 20.", "Anatase's soft mode under strain, with no measurement on strained rutile, in r²SCAN+rVV10, PBEsol and the LDA: 3 changes are off by 113%, 121% and 62% of their mean size (mark 50%); the sign is right in 3, 3 and 3 of 3 (mark 100%). That misses.", "The permittivity in a field has no check against measurements for such oxides.", "Undoped oxides' soft modes at room temperature, in r²SCAN+rVV10, PBEsol and the LDA: 11 values are off by a mean 17%, 27% and 15%, or with signs −14%, −27% and −9% (mark 15%). That misses.", "Lattice constants from rutile to RuO₂, IrO₂ and SnO₂, in r²SCAN+rVV10, PBEsol and the LDA: 6 changes are off by 10%, 17% and 16% of their mean size (mark 20%); the sign is right in 6, 6 and 6 of 6 (mark 100%). That passes.", "Undoped oxides' lattice constants at room temperature, in r²SCAN+rVV10, PBEsol and the LDA: 12 values are off by a mean 0.2%, 0.3% and 1.2%, or with signs −0.2%, −0.3% and −1.2% (mark 0.5%). That passes.", "Undoped oxides' optical permittivity, which for the first method is PBEsol's on its structure, in r²SCAN+rVV10, PBEsol and the LDA: 7 values are off by a mean 15%, 16% and 15%, or with signs 15%, 16% and 15% (mark 10%). That misses.", "Undoped oxides' gaps, mostly optical ones, in HSE06, the dielectric-dependent hybrid, r²SCAN+rVV10, PBEsol and the LDA: 18 values are off by a mean 8%, 6%, 29%, 42% and 40%, or with signs −2.6%, 3.0%, −29%, −42% and −40% (mark 10%); 11 changes are off by 38%, 20%, 38%, 48% and 43% of their mean size (mark 50%); the sign is right in 10, 11, 10, 9 and 10 of 11 (mark 80%). That passes.", "A ferroelectric cell's permittivity is that of one frozen domain. So a dopant or strain that makes it more polar can lower it here, and yet raise it at room temperature, by bringing the Curie point nearer. No such permittivity has a check against measurements.", "A finer k-mesh moved a soft mode's force constant by up to 0.1 eV/Å² in rutile, anatase and SrTiO₃, which is about 3% of a permittivity of 100, and 30% of one of 1,000. Equivalent axes can differ by as much. Four cases were repeated whole on finer meshes, which moved their gaps by under 1%.", "In the first 63 repeats in Quantum ESPRESSO, with other potentials, PBEsol's 1/ε differed by a median 3%. Soft crystals differed more: KTaO₃'s permittivity was about 330 here and 2,500 there, and BaO's 109 and 75.", "The learned potential slightly favours polar forms. Of the first 135 cells that were searched again from another seed, two ended lower, by 1 and 4 meV per formula unit. "], "static_permittivity_normal_to_the_film": {"r²SCAN+rVV10": 54.7, "PBEsol": 57.9, "LDA": 49.4}, "static_permittivity_along_a_b_c": {"r²SCAN+rVV10": [28.9, 27.3, 54.7], "PBEsol": [27.4, 29.3, 58.0], "LDA": [25.0, 27.4, 49.4]}, "mean_static_permittivity": {"r²SCAN+rVV10": 37.0, "PBEsol": 38.2, "LDA": 33.9}, "principal_static_permittivities": {"r²SCAN+rVV10": [24.9, 27.3, 58.7], "PBEsol": [25.5, 29.3, 59.9], "LDA": [23.3, 27.4, 51.1]}, "optical_permittivity_along_a_b_c": {"PBEsol on the r²SCAN+rVV10 structure": [4.67, 4.66, 4.71], "PBEsol": [4.68, 4.66, 4.71], "LDA": [4.68, 4.66, 4.71]}, "normal to the film": {"static_permittivity's_numerical_range": {"r²SCAN+rVV10": [51.8, 58.3], "PBEsol": [55.3, 61.0], "LDA": [47.5, 51.5]}, "permittivity_between_fields_of_±1_MV_per_cm": {"r²SCAN+rVV10": 54.3, "PBEsol": 58.5, "LDA": 48.3}, "polarisation_gained_in_each_field_uC_per_cm2": {"r²SCAN+rVV10": [4.72, 4.72], "PBEsol": [5.09, 5.09], "LDA": [4.19, 4.19]}, "energy_stored_in_each_field_J_per_cm3": {"r²SCAN+rVV10": [2.34, 2.34], "PBEsol": [2.54, 2.54], "LDA": [2.08, 2.08]}}, "soft_mode_along_a_b_c_per_cm": {"r²SCAN+rVV10": [80, 149, 80], "PBEsol": [132, 85, 87], "LDA": [138, 85, 94]}, "its_share_of_the_ions'_permittivity": {"r²SCAN+rVV10": [0.18, 0.16, 0.37], "PBEsol": [0.2, 0.11, 0.28], "LDA": [0.19, 0.12, 0.2]}, "the_cell's_lowest_and_highest_optical_vibration_per_cm": {"PBEsol": [72, 816]}, "gap_eV": {"r²SCAN+rVV10": 4.38, "PBEsol": 3.81, "LDA": 3.82, "HSE06": 5.44, "dielectric-dependent hybrid": 5.87}, "dielectric-dependent_hybrid's_share_of_exact_exchange": 0.214, "space_group": {"r²SCAN+rVV10": "P2_1/m", "PBEsol": "P2_1/m", "LDA": "P2_1/m"}, "a_b_c_A": {"r²SCAN+rVV10": [3.977, 3.977, 4.205], "PBEsol": [3.967, 3.967, 4.19], "LDA": [3.933, 3.933, 4.157]}, "angles_deg": {"r²SCAN+rVV10": [90.0, 90.0, 90.0], "PBEsol": [90.0, 90.2, 90.0], "LDA": [90.0, 90.2, 90.0]}, "volume_per_formula_unit_A3": {"r²SCAN+rVV10": 66.51, "PBEsol": 65.93, "LDA": 64.32}, "mean_polar_shift_of_Zr_along_a_b_c_A": {"r²SCAN+rVV10": [0.0, 0.0, 0.0], "PBEsol": [0.0, 0.0, 0.0], "LDA": [0.0, 0.0, 0.0]}, "mean_angle_at_the_anions_that_join_octahedra_deg": {"r²SCAN+rVV10": 154.9, "PBEsol": 153.8, "LDA": 153.0}, "as_a_film": {"normal_along_a_b_c": [0.0, 0.0, 1.0], "mean_stress_in_the_plane_GPa": {"r²SCAN+rVV10": -9.3, "PBEsol": -9.3, "LDA": -9.8}, "energy_over_the_stress-free_cell_meV_per_formula_unit": {"r²SCAN+rVV10": 121.1, "PBEsol": 116.8, "LDA": 120.2}}, "what_explains_them_in_r²SCAN+rVV10": {"by_element": {"Sr": {"mean_bond_A": 2.626, "shortest_bond_A": 2.441, "coordination": 7.6, "largest_shift_A": 0.15, "mean_PBEsol_born_charge_along_a_b_c_e": [2.45, 2.41, 2.63]}, "Zr": {"mean_bond_A": 2.075, "shortest_bond_A": 2.05, "coordination": 5.9, "largest_shift_A": 0.0, "mean_PBEsol_born_charge_along_a_b_c_e": [6.01, 6.04, 5.7]}, "O": {"largest_shift_A": 0.53, "mean_PBEsol_born_charge_along_a_b_c_e": [-2.82, -2.82, -2.78]}}, "framework's_bonds": {"ideal": 24, "lost": 0, "new": 0}, "valence_edge": {"over_the_mean_potential_at_the_oxygen_cores_eV": 121.46, "elements'_shares": {"O": 0.95}}, "conduction_edge": {"over_the_mean_potential_at_the_oxygen_cores_eV": 125.84, "elements'_shares": {"Zr": 0.83, "Sr": 0.1, "O": 0.07}}}, "changes": {"from": "perovskite SrZrO₃, as a (001) film at 0% biaxial strain", "1000 over the static permittivity normal to the film": {"r²SCAN+rVV10": -11.5, "PBEsol": -10.6, "LDA": -11.1, "methods_agree_on_the_sign": "yes"}, "1000 over the mean static permittivity": {"r²SCAN+rVV10": -1.9, "PBEsol": -0.5, "LDA": -0.4, "methods_agree_on_the_sign": "too close to tell"}, "the permittivity between fields of ±1 MV/cm normal to the film": {"r²SCAN+rVV10": 20.6, "PBEsol": 22.5, "LDA": 16.3, "methods_agree_on_the_sign": "yes"}, "the gap, in eV": {"r²SCAN+rVV10": 0.09, "PBEsol": 0.05, "LDA": 0.02, "HSE06": 0.09, "dielectric-dependent hybrid": 0.1, "methods_agree_on_the_sign": "too close to tell"}}, "r²SCAN+rVV10_structure": {"cell_A": [[3.977, 0.0, 4.205], [-3.977, 0.0, 4.205], [0.0, -7.954, 0.0]], "fractional_positions": {"Sr": "0.9950 0.9749 0.5000; 0.0050 0.0251 0.0000; 0.5082 0.4762 0.5000; 0.4918 0.5238 0.0000", "Zr": "0.0000 0.5000 0.7500; 0.0000 0.5000 0.2500; 0.5000 0.0000 0.7500; 0.5000 0.0000 0.2500", "O": "0.0859 0.4902 0.5000; 0.9141 0.5098 0.0000; 0.2758 0.2757 0.8080; 0.4151 0.0410 0.5000; 0.2758 0.2757 0.1920; 0.5849 0.9590 0.0000; 0.2239 0.7767 0.7808; 0.2239 0.7767 0.2192; 0.7761 0.2233 0.7192; 0.7242 0.7243 0.6920; 0.7761 0.2233 0.2808; 0.7242 0.7243 0.3080"}}, "run_times": ["a search with the learned potential PET-MAD, 2 runs (20 atoms): 54 to 70 s each on 16 vCPUs (AMD EPYC).", "PBEsol relaxation in VASP, 6 runs (20 atoms): 110 to 271 s each on 16 vCPUs (AMD EPYC, Intel Xeon).", "PBEsol forces on displaced atoms in VASP, 8 runs (20 atoms): 423 to 1,005 s each on 16 vCPUs (AMD EPYC, Intel Xeon).", "r²SCAN+rVV10 relaxation in VASP, 2 runs (20 atoms): 877 to 1,038 s each on 16 vCPUs (AMD EPYC).", "PBEsol permittivity and Born charges by perturbation theory in VASP, 3 runs (20 atoms): 598 to 860 s each on 16 vCPUs (AMD EPYC).", "r²SCAN+rVV10 forces on displaced atoms in VASP, 6 runs (20 atoms): 510 to 725 s each on 16 vCPUs (AMD EPYC, Intel Xeon).", "r²SCAN+rVV10 relaxation under constant forces in VASP (20 atoms): 930 s on 16 vCPUs (AMD EPYC).", "r²SCAN+rVV10 levels on a fine mesh in VASP (20 atoms): 385 s on 16 vCPUs (AMD EPYC).", "PBEsol relaxation under constant forces in VASP (20 atoms): 260 s on 16 vCPUs (AMD EPYC).", "PBEsol levels on a fine mesh in VASP, 3 runs (20 atoms): 112 to 223 s each on 16 vCPUs (AMD EPYC).", "LDA relaxation in VASP, 2 runs (20 atoms): 228 to 265 s each on 16 vCPUs (AMD EPYC).", "LDA forces on displaced atoms in VASP, 4 runs (20 atoms): 176 to 740 s each on 16 vCPUs (AMD EPYC, Intel Xeon).", "LDA permittivity and Born charges by perturbation theory in VASP (20 atoms): 423 s on 16 vCPUs (Intel Xeon).", "LDA relaxation under constant forces in VASP (20 atoms): 295 s on 16 vCPUs (AMD EPYC).", "LDA levels on a fine mesh in VASP (20 atoms): 147 s on 16 vCPUs (Intel Xeon).", "HSE06 single point in VASP, 2 runs (20 atoms): 402 to 479 s each on 32 vCPUs (AMD EPYC).", "dielectric-dependent hybrid single point in VASP (20 atoms): 407 s on 32 vCPUs (AMD EPYC)."]}